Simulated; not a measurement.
{"formula": "Cu3AsS4", "space_group": "P-43m", "property": "Bader charges", "method": {"name": "r²SCAN, with Bader's analysis of the density", "program": "our DFT code", "known_error": "In our tests on over 100 crystals, our DFT code's and VASP's mean charges of an element differed by 0.01 e in the median, and by about 0.3 e at most, in perchlorates, where our DFT code's match a calculation with all the electrons."}, "notes": ["A Bader charge is not an oxidation state: in a salt it's usually smaller, and in an alloy it also counts how the atoms share the space.", "Our own script averages the atoms' charges, and gives any maximum of the density on a bond between two like atoms of a non-metal or metalloid to those atoms.", "Electrons between the atoms, as in an electride, count as an atom's unless the density has a maximum there.", "The remaining notes are on the crystal's structure and ground state.", "A real form can lie above another if it is made at high pressure or temperature. DFT can also misrank two forms, as r²SCAN puts rutile above anatase, and hcp Co above bcc.", "r²SCAN puts Cu's and Ag's filled d levels too high, so such a compound's gap is typically 0.6 to 1.1 eV too narrow, and can close."], "structure": {"cell": {"a": 5.259}, "sites": [["Cu", "3c", 0, 0.5, 0.5], ["As", "1a", 0, 0, 0], ["S", "4e", 0.2524, 0.2524, 0.2524]], "relaxed_in": "r²SCAN", "starting_structure": "a calculated one from the Materials Project"}, "values": {"mean_charges_e": {"Cu": 0.57, "As": 0.95, "S": -0.67}, "mean_basin_volumes_Å3": {"Cu": 13.3, "As": 16.4, "S": 22.3}}, "ground_state": {"method": "r²SCAN", "program": "our DFT code", "energy_above_hull_meV_per_atom": 36, "magnetic_order": "none"}, "notes_on_the_results": {"notes": ["The remaining notes are on the crystal's structure and ground state.", "Another structure of this formula, one built by analogy with a form of Cu₃SbS₄, in space group I-42m, lies 14 meV per atom below the crystal."]}, "run_times": {"this_property": ["Our DFT code, r²SCAN single point with Bader charges (8 atoms, 686 k-points): 25 s on 4 vCPUs (Intel Xeon)."]}}